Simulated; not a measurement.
{"fragment": "MoOI4", "formula": "MoOI4", "face": "tetragonal MoSi₂(112)", "about": "Part of a network of reactions for the thermal atomic layer deposition of MoSi2 on itself. The slab was cut from the crystal at rev-vdW-DF2's lattice (a = 3.215, c = 7.867 Å), and is 8.3 Å thick, with its lowest 57% of atoms held and Si outermost. In rev-vdW-DF2 it had the lowest surface energy of 19 endings of 9 low-index faces that aren't polar, each in its smallest cell, at chemical potentials midway between those of the film's equilibria with its two neighbouring solids. In rev-vdW-DF2's tests of this slab with Cl, CO and an adatom, a finer k-mesh than the energies' moved an energy of adsorption by up to 0.02 eV (1.8%), a wider cell (where the site was the same) by 0.03 eV (2.3%), and more held layers by 0.09 eV (7.4%), where the percentages are of those energies' mean size. Its outer atoms shift off their symmetric places, in patterns that lie within 0.02 eV a cell of one another. The film is taken to be this form of the crystal, though it may grow in another, or be amorphous.", "method": "Plane-wave PAW DFT. rev-vdW-DF2 made the structures and vibrations, from starts that learned potentials proposed, and r²SCAN+rVV10, optB88-vdW and RPBE are single points on those structures. optB88-vdW is close kin to rev-vdW-DF2, so their agreement shows little, and RPBE has no dispersion, so it binds large fragments too weakly. A star marks what is adsorbed. Each fragment is alone in its cell on a clean face, where a film that grows is crowded and rough. Energies are electronic, with no zero-point energy unless they say so. The slab is Mo24Si60, with its lowest 48 atoms held, in a cell of 1.24 nm² by 25 Å, with a dipole correction. Its k-mesh is 2×2 shifted for structures and 3×3 for energies, which are extrapolated from a Gaussian smearing of 0.2 eV. Each energy had a search for lower electronic states. rev-vdW-DF2's also tested for a magnet, and the other methods have spin only where it found one. Free molecules and solids were relaxed in rev-vdW-DF2 too, in cells and meshes of their own, and each method has one cutoff for them and the slab. Atoms count as bonded within 1.22 times the sum of their covalent radii plus 0.1 Å, and hollows of different stacking aren't told apart. Wavenumbers are with the slab held still, so by the reduced mass the stretch of a bond to one of its atoms is too low, by up to about half where that atom is much the lighter.", "search": "The learned potential PET-MAD relaxed 112 starts, which were made by docking it at random sites. It then tried 96 changes to the lowest. Another learned potential relaxed 144 more starts. DFT relaxed 5 of the proposed structures.", "known_errors": ["Against 9 binding energies of H, O and small molecules on Ru, Rh and Ir, derived from measurements, the mean absolute error was 0.33 eV (29% of the mean size) in rev-vdW-DF2, 0.49 (43%) in r²SCAN+rVV10, 0.33 (29%) in optB88-vdW and 0.29 (25%) in RPBE. In rev-vdW-DF2, all of them were too strong. RPBE's error is mostly that of NH₃ and two alkanes, which it binds too weakly or not at all. In rev-vdW-DF2, 7 differences between them of over 0.2 eV (0.61 on average) were 25% off, and 100% had the right sign. So rev-vdW-DF2 missed our pass mark (0.2 eV and 25%, with differences under 50% off and 85% right in sign). Trends between faces are barely tested. No measured case had a halogen, a precursor or a large ligand, or was on Mo or a compound.", "In all 26 whole reactions that were checked against tabulated enthalpies (of metal halides, carbonyls and RuO₄), all four methods put the way from the gaseous precursor to the film too far uphill, by a mean 1.6 to 1.9 eV a molecule (47% to 57% of the mean size). Their spread doesn't show this error, and how it's shared among the steps is unknown.", "A random 75 early fragments were searched again, about three times as hard and from another seed. In rev-vdW-DF2 that found a state over 0.1 eV lower (3% of a mean formation energy) in 6 of them, by at most 0.8 eV. The larger ones among them had had about 50 to 65 starts on PET-MAD, where later ones have 112."], "first_starts_that_became_something_else_on_PET-MAD": {"MoOI3* + I*": 30, "MoOI2* + 2 I*": 13, "MoI4* + O*": 3, "MoO* + 4 I*": 1, "others": 2}, "adsorption_energy_eV": {"reaction": "MoOI4(g) → MoOI4*", "rev-vdW-DF2": -4.1, "r²SCAN+rVV10": -4.7, "optB88-vdW": -4.14, "RPBE": -2.41, "range": "2.29 eV, 60% of their mean size (0.60 eV without RPBE)", "signs": "agree"}, "formation_energy_eV": {"reaction": "Mo(solid) + 4 HI(g) + H2O(g) → MoOI4* + 3 H2(g)", "rev-vdW-DF2": -5.08, "r²SCAN+rVV10": -5.59, "optB88-vdW": -5.47, "RPBE": -3.31, "range": "2.28 eV, 47% of their mean size (0.51 eV without RPBE)", "signs": "agree"}, "desorption": {"about": "Whole, by detailed balance with an ideal gas, assuming that every collision sticks with no barrier, on 15 sites a nm². It may react sooner. The adsorbate's atoms vibrate harmonically on a rigid slab, with imaginary modes and those under 50 cm⁻¹ raised to that, which understates the entropy of what is loosely bound.", "°C": [200, 300, 400], "rev-vdW-DF2_zero_point_change_on_adsorbing_eV": 0.01, "free_energy_of_adsorption_at_10_Pa_eV": {"rev-vdW-DF2": [-2.63, -2.33, -2.04], "r²SCAN+rVV10": [-3.22, -2.92, -2.63], "optB88-vdW": [-2.66, -2.37, -2.08], "RPBE": [-0.93, -0.64, -0.34]}, "log10_rate_constant_per_s": {"rev-vdW-DF2": [-24.5, -17.0, -11.8], "r²SCAN+rVV10": [-30.8, -22.2, -16.3], "optB88-vdW": [-24.9, -17.3, -12.1], "RPBE": [-6.4, -2.1, 0.9], "range": [24.4, 20.1, 17.2], "range_without_RPBE": [6.3, 5.2, 4.5]}}, "in_rev-vdW-DF2": {"bonded": "Mo to 1 Mo and 2 Si; I to 1 Si (×3); O to 1 Si", "bonds_to_the_slab_Å": {"Mo1–Si(s)": [2.52, 2.87], "Mo1–Mo(s)": [3.34], "I2–Si(s)": [2.57], "I4–Si(s)": [2.62], "I5–Si(s)": [2.69], "O6–Si(s)": [1.68]}, "own_bonds_Å": {"Mo1–I2": 2.88, "Mo1–I3": 2.8, "Mo1–I4": 3.11, "Mo1–I5": 2.8, "Mo1–O6": 1.91}, "bader_charge_e": -1.48, "bader_charges_e": {"Mo1": 1.11, "I2": -0.32, "I3": -0.36, "I4": -0.37, "I5": -0.25, "O6": -1.28}, "work_function_eV": {"clean": 4.58, "with_it": 5.26}, "d_band_centre_of_the_bonded_atoms_when_clean_eV": -0.28, "moment_of_the_cell_μB": 1.06, "largest_move_of_a_slab_atom_Å": 0.67, "wavenumbers_cm-1": "28 34 40 41 59 67 75 83 90 111 118 125 127 170 188 192 498 576", "poses_and_their_eV_above_it_on_the_structures_mesh": [["Mo to 1 Mo and 2 Si; I to 1 Si (×3); O to 1 Si", 0.0], ["Mo to 1 Mo and 2 Si; I to 1 Si (×3); O to 1 Mo and 1 Si", 0.12], ["Mo to 2 Mo and 2 Si; I to 1 Si (×4); O to 2 Si", 0.38], ["Mo to 1 Mo and 2 Si; I to 1 Si (×2); I to 1 Mo and 1 Si; O to 1 Mo and 1 Si", 0.55]], "structure_Å": "Mo1 0.00 0.00 1.88; I2 -2.80 -0.26 2.50; I3 -0.06 0.12 4.67; I4 -0.15 -3.04 2.50; I5 2.70 -0.42 2.48; O6 0.14 1.91 1.77; Mo(s) -1.35 0.36 -1.16; Si(s) 0.97 -0.56 -0.38; Si(s) 0.06 2.28 0.13; Si(s) -3.17 -0.90 0.03; Si(s) 0.06 -4.02 0.08; Si(s) 3.46 -1.17 0.02"}, "doubts": ["Some of these results are doubtful; see the notes after them."], "notes_on_the_results": {"doubts": ["It moves distant atoms of the slab by up to 0.46 Å, so its energy may include a change of the face itself.", "In DFT 1 of its 5 starts didn't stay whole, and the lowest of those became MoOI2* + 2 I*, so this minimum may be a high and short-lived one, whose energy is no guide to how strongly the face binds it."]}, "run_times": ["a search for a fragment's poses with the learned potential PET-MAD (90 atoms): 732 s on 16 vCPUs (AMD EPYC).", "relaxations with a learned potential, and not DFT (90 atoms): 21 s on one shared H100.", "rev-vdW-DF2 relaxation of a slab, 6 runs (84 to 90 atoms): 23 to 451 s each on 16 vCPUs (AMD EPYC, Intel Xeon).", "rev-vdW-DF2 single point on a slab, with a search for lower electronic states, 3 runs (84 to 90 atoms): 16 to 721 s each on 16 vCPUs (AMD EPYC, Intel Xeon).", "r²SCAN+rVV10 single point on a slab, with a search for lower electronic states, 2 runs (84 to 90 atoms): 92 to 259 s each on 16 vCPUs (AMD EPYC).", "optB88-vdW single point on a slab, with a search for lower electronic states, 2 runs (84 to 90 atoms): 29 to 182 s each on 16 vCPUs (AMD EPYC).", "RPBE single point on a slab, with a search for lower electronic states, 2 runs (84 to 90 atoms): 41 to 287 s each on 16 vCPUs (AMD EPYC, Intel Xeon).", "rev-vdW-DF2 force constants of an adsorbate by finite differences in the DFT code (90 atoms): 568 s on 16 vCPUs (AMD EPYC)."]}